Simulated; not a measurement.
{"property": "adsorption energy", "adsorbate": "SiBr4", "adsorbate_name": "silicon tetrabromide", "adsorbate_formula": "Br4Si", "surface": "bare C54-TiSi₂(001)", "series": ["Adsorption of the compounds SiX4 on bare C54-TiSi₂(001), changing the ligands", "Adsorption of SiBr4 on bare silicides and aluminides, changing the compound"], "definition": "The energy of the slab with one adsorbate, less those of the relaxed clean slab and the free adsorbate, so that a negative one means binding. It has no zero-point, thermal or spin–orbit term.", "method": "Plane-wave PAW DFT, with a dipole correction and Gaussian smearing of 0.2 eV, extrapolated to none. r²SCAN+rVV10 relaxed the slabs at a cutoff of 570 eV with a shifted 2×2 mesh, and their energies are single points with a Γ-centred 3×3 mesh. rev-vdW-DF2, vdW-DF2 and optB88-vdW each relaxed the lowest structure and its references again, with no search of its own (so a looser form may be lower in it) and with the slab scaled to its own lattice, at 510 eV (570 for vdW-DF2 and optB88-vdW). The free adsorbate is in a box, at Γ with 0.01 eV of smearing. The DFT code's cutoffs are the middle of a smooth edge, and its single points have its search for lower electronic states. The slab's runs have no spin.", "slab": "The slab was cut from the bulk crystal, with 4 atomic layers. The lowest 2 are held at the bulk's places. Its cell has 32 Ti and 64 Si, and one adsorbate on one side, which is 0.64 per nm².", "search": "The learned potential PET-MAD with D3 and another learned potential proposed poses from 208 starts and 48 further moves. DFT took a few steps in 15 trials, and went on to relax 4. The search was for the whole molecule, and didn't look for its reactions, whose products may lie much lower. Starts were put in contact, so a barrier may lie between the gas and a structure here.", "known_errors": "This sort of face wasn't checked against measurements. On others r²SCAN+rVV10 mostly bound small adsorbates too strongly, with mean errors of 23% for atoms, radicals and CO on bare metals, 31% for other molecules there and 41% on bare conducting compounds. Against the RPA on its own structures, on Cu, Ru, Mo and TiN, r²SCAN+rVV10 bound molecules more strongly by 0.42 eV on average (44%, in 38 cases), and atoms and radicals by 0.45 eV (12%, in 17). rev-vdW-DF2 did so by 21% and 13%. In 70 random cases, two searches that were at least as thorough as this one differed by over 0.05 eV in five (by up to 1.2 eV, or about 50%), and in a sixth only one of them found a minimum with the molecule whole. So a lower structure is missed in a few per cent or more. In 25 cases, 1.3 to 2 times the area moved the energy by 0.02 eV on average (1%), and 0.19 at most. On ten metallic faces two more held layers moved CO's and O's energies by 0.06 eV on average (2%), and by 0.13 at most.", "notes": ["This four-layer slab takes a slight (2×1) distortion, which is calculated and not a measured one.", "The energies here count from a higher, metastable form."], "doubts": ["Some of these results are doubtful; see the notes after them."], "adsorption_energy_eV": {"r²SCAN+rVV10": -2.98, "rev-vdW-DF2": -3.12, "vdW-DF2": null, "optB88-vdW": -3.21}, "why_null": {"vdW-DF2": "The slab doesn't keep its form in that functional, where atoms of the clean one moved by up to 1.0 Å."}, "agreement": "The 3 functionals agree on the sign. They span 0.23 eV, or 8% of r²SCAN+rVV10's value.", "lower_product_from_another_start": {"about": "So in r²SCAN+rVV10 the whole adsorbate is at best metastable. The barrier to this wasn't calculated and may be high, and other products may lie lower.", "binding": "It is split into Br2Si (bonded to the surface's Si and Ti) and 2 × Br (bonded to the surface's Ti). Within the adsorbate 2 Br–Si bonds opened.", "energy_from_the_same_zero_eV": {"r²SCAN+rVV10": -4.35, "rev-vdW-DF2": -4.27, "vdW-DF2": null, "optB88-vdW": -4.38}, "why_null": {"vdW-DF2": "The slab doesn't keep its form in that functional, where atoms of the clean one moved by up to 1.0 Å."}}, "in_r²SCAN+rVV10": {"geometry": {"about": "A bond here is a distance within 0.4 Å of the sum of two covalent radii, or 0.3 Å with H.", "binding": "3 of its Br are each bonded to 1 Ti of the surface; its Si is bonded to 1 Si of the surface.", "bonds_to_the_surface": {"adsorbate Br (which had bonds to 1 Si) to surface Ti": {"ang": [2.54, 2.58, 2.6], "bond_index_ICOBI": [0.51, 0.46, 0.43]}, "adsorbate Si (which had bonds to 4 Br) to surface Si": {"ang": [2.57], "bond_index_ICOBI": [0.53]}}, "height_of_its_lowest_Br_over_the_outermost_Si_and_Ti_ang": 2.59, "its_most_changed_bonds_free_and_adsorbed_ang": {"Br–Si": [[2.194, 2.679], [2.194, 2.593], [2.194, 2.516], [2.194, 2.283]]}, "largest_move_in_the_slab_but_for_H_ang": {"Si": 0.32}, "shortest_distance_to_its_periodic_images_ang": 8.46}, "parts_of_the_energy_eV": {"straining_the_slab": 0.3, "straining_the_adsorbate": 3.49, "joining_the_two_in_those_shapes": -6.77}, "rVV10's_term_within_the_whole_eV": -0.57, "bader_charges_e": {"net_on_the_adsorbate's_atoms": -1.16, "at_its_closest_bonds_before_and_after": {"adsorbate Br (which had bonds to 1 Si)": [-0.68, -0.59], "surface Ti": [1.23, 1.33], "adsorbate Si (which had bonds to 4 Br)": [2.72, 1.26], "surface Si": [-0.58, -0.4]}}, "dipole_of_the_free_adsorbate_debye": 0.01, "work_function_clean_and_covered_eV": [3.84, 4.49], "d_band_centre_of_the_clean_site_from_the_fermi_level_eV": {"Ti": 0.96}, "vibrations": {"about": "Harmonic and unscaled. The slab is fixed but for atoms bonded to the adsorbate (unless 6.5 or more times as heavy as their partner), so some modes are partly the slab's. The zero-point change is with all of it fixed. The adsorbed list has only modes with over 12% of their kinetic energy on the adsorbate, so it may lack the Br–Ti stretching against the surface, in which mostly the slab's lighter atom moves. Modes against the surface are rough, and those under 100 cm⁻¹ aren't listed.", "free_per_cm": [489, 486, 486, 244, 134, 134, 134], "adsorbed_per_cm": [396, 288, 278, 261, 197, 162, 137, 120, 115, 101], "change_of_zero_point_energy_on_adsorption_eV": -0.03}, "structure": {"about": "In Å, from the slab's nearest atom, with z along the outward normal.", "cell_ang": [[12.547, 0.0, 0.0], [-1.763, 12.492, 0.0], [0.0, 0.0, 27.0]], "adsorbate": ["Si -1.97 -2.08 2.60", "Br -0.21 -0.06 2.53", "Br -4.43 -1.57 2.60", "Br -1.52 -4.63 2.56", "Br -1.84 -2.05 4.88"], "nearest_atoms_of_the_slab": ["Ti 0.00 0.00 0.00", "Si -1.78 -2.19 0.04", "Ti -1.01 -4.71 0.03", "Ti -4.64 -1.53 0.01", "Si -3.76 -3.97 -0.15", "Si -0.91 2.48 -0.10", "Si -2.72 -6.96 -0.13", "Si 0.81 -2.67 -0.06", "Si -2.90 0.65 -0.13", "Si -0.16 -7.20 -0.10"]}}, "as_the_other_functionals_relaxed_it": {"rev-vdW-DF2": {"lattice_longer_by_percent": 0.6, "binding": "3 of its Br are each bonded to 1 Ti of the surface.", "bond_from_its_Br_to_Ti_ang": 2.54}, "optB88-vdW": {"lattice_longer_by_percent": 1.0, "binding": "3 of its Br are each bonded to 1 Ti of the surface.", "bond_from_its_Br_to_Ti_ang": 2.56}}, "orbital_levels_from_the_vacuum_eV": {"about": "An empty level within 1.2 eV of the vacuum is left out.", "r²SCAN+rVV10": {"free_adsorbate": {"highest_filled": -7.7, "lowest_empty": -2.33}}}, "notes_on_the_results": {"doubts": ["It counts as whole, but has 2 Br–Si bonds stretched by over 18%, and so has gone part of the way to a reaction."]}, "runs_below": "They are those on the slab with its adsorbate, and any that ran out of memory. The references' had like inputs, and are left out with their warnings. The first steps were stopped after six on purpose, which the DFT code can call a failure.", "run_times": ["relaxations with a learned potential, and not DFT (101 atoms): 35 s on one shared H100.", "search for poses with the learned potential PET-MAD-S 1.6.0 and D3 (101 atoms): 798 s on 16 vCPUs (Intel Xeon).", "r²SCAN+rVV10 first steps from several poses in the DFT code, 5 runs (101 atoms): 222 to 2,334 s each on 8 vCPUs (AMD EPYC, Intel Xeon).", "r²SCAN+rVV10 relaxation, 4 runs (101 atoms): 192 to 367 s each on 8 vCPUs (AMD EPYC, Intel Xeon).", "r²SCAN+rVV10 forces at displaced structures, for vibrations, in the DFT code (101 atoms): 6,628 s on 8 vCPUs (Intel Xeon).", "r²SCAN+rVV10 single point, 2 runs (101 atoms): 215 to 1,106 s each on 16 vCPUs (AMD EPYC, Intel Xeon).", "rev-vdW-DF2 relaxation, 2 runs (101 atoms): 489 to 1,048 s each on 8 vCPUs (Intel Xeon).", "rev-vdW-DF2 single point, 2 runs (101 atoms): 52 to 93 s each on 16 vCPUs (AMD EPYC).", "vdW-DF2 relaxation, 2 runs (101 atoms): 918 to 1,356 s each on 8 vCPUs (Intel Xeon).", "vdW-DF2 single point, 2 runs (101 atoms): 57 to 120 s each on 16 vCPUs (AMD EPYC, Intel Xeon).", "optB88-vdW relaxation, 2 runs (101 atoms): 261 to 394 s each on 8 vCPUs (Intel Xeon).", "optB88-vdW single point, 2 runs (101 atoms): 61 to 307 s each on 16 vCPUs (AMD EPYC, Intel Xeon)."]}